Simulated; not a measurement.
{"formula": "Co3GaC", "space_group": "Pm-3m", "property": "vacancy", "of": {"defect": "C vacancy", "charge": 0}, "method": {"name": "r²SCAN supercell, relaxed in a fixed cell", "program": "dft", "known_error": "In 25 pure metals the vacancy's energy was 0.3 eV from the measured one on average and up to 1.1 eV off; no alloy or metallic compound was checked, and of magnetic compounds only two oxides, whose O vacancies were 0.3 and 0.9 eV too high."}, "notes": ["It is in a ferromagnetic supercell of 80 atoms that repeats every 10.5 Å.", "The remaining notes are on the crystal's structure and ground state.", "r²SCAN puts the magnetic metals Cr, Fe and Co too low in energy beside many of their compounds, so one that has been made can seem unstable, most of all where that element is among its competing phases.", "r²SCAN can give a metal moments that are too large, or that the real one lacks, and can choose the wrong order."], "caution": "Some of these results are doubtful; see the notes after them.", "values": {"formation_energy_with_its_atom_put_in_its_element_eV": 0.08, "the_same_with_no_atom_moved_eV": 0.43, "element_as": "graphite (space group P6_3/mmc)", "change_of_net_moment_muB": -1.8}, "structure": {"cell": {"a": 3.728}, "sites": [["Co", "3c", 0, 0.5, 0.5], ["Ga", "1a", 0, 0, 0], ["C", "1b", 0.5, 0.5, 0.5]], "relaxed_in": "r²SCAN", "starting_structure": "a calculated one, made by putting other elements into a structure from the Materials Project or the Crystallography Open Database and relaxing it with the learned potential PET-OMat"}, "ground_state": {"method": "r²SCAN", "program": "dft", "energy_above_hull_meV_per_atom": 101, "magnetic_order": "ferromagnetic"}, "notes_on_the_results": {"notes": ["Relaxing moves the nearest atoms: 6 Co by 0.05 Å inwards.", "A learned potential (PET-OMat) gave DFT its first guess, and found no other low minimum by pushing the atoms around this vacancy.", "The crystal lies above a mixture that has elemental C, so C's chemical potential in it may be above the element's, which would raise the energy by as much."]}, "run_times": {"this_property": ["The learned potential PET-OMat, relaxations of a supercell with a vacancy (79 atoms, 1 defect position): 1.7 min on 16 vCPUs (AMD EPYC).", "r²SCAN relaxation in a fixed cell, 2 runs (3×3×3 k-mesh, spin-polarised): 47 s (80 atoms, 5 steps) and 52 s (79 atoms, 4 steps) on 16 vCPUs (AMD EPYC).", "r²SCAN single point, 2 runs (5 atoms, spin-polarised): 4 s (432 k-points) and 8 s (3,456 k-points) on 4 vCPUs (AMD EPYC).", "r²SCAN single point, 2 runs (79 atoms, spin-polarised): 30 s (3×3×3 k-mesh) and 1.8 min (6×6×6 k-mesh) on 16 vCPUs (AMD EPYC).", "Together these used 91 vCPU-minutes.", "Its runs, timed or not, include those on the perfect crystal, but not any shared ones behind its element's energy."]}}